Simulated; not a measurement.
{"formula": "Ba2CuN2", "space_group": "I4/mmm", "property": "magnetic moments under pressure", "method": {"name": "r²SCAN, from cells of slightly less and more volume with the shape and atoms relaxed, at 0 K", "program": "dft", "known_error": "In our tests of r²SCAN on three strongly magnetic metals, the net moment's fall with pressure was within 12% of the measured one in two of them, but three times too small in YFe₂, and in 29 crystals whose d ln m/d ln V was 1 or more, another meta-GGA found no magnetic order in half, and typically differed by a factor of two in the rest."}, "notes": ["The remaining notes are on the crystal's structure and ground state.", "r²SCAN can give a metal moments that are too large, or that the real one lacks, and can choose the wrong order."], "caution": "The crystal's structure or ground state is in some doubt; see the notes after the results.", "values": {"log_moment_slope_with_log_volume": 0.07, "hydrostatic_bulk_modulus_GPa": 63.0}, "structure": {"cell": {"a": 4.075, "c": 12.948}, "sites": [["Ba", "4e", 0, 0, 0.3501], ["Cu", "2a", 0, 0, 0], ["N", "4e", 0, 0, 0.1381]], "relaxed_in": "r²SCAN", "starting_structure": "a calculated one from the Alexandria database"}, "ground_state": {"method": "r²SCAN", "program": "dft", "energy_above_hull_meV_per_atom": 80, "magnetic_order": "ferromagnetic", "kind_of_order_is_decided_in_this_method": false}, "notes_on_the_results": {"notes": ["With 2% less and more volume (steps of 0.02 in ln V), and the shape and atoms relaxed, in the same magnetic order, the pressure changes by +1.32 and −1.20 GPa, which is a bulk modulus of 63.0 GPa. Each 1% of volume changes a by 0.39% and c by 0.23%.", "The integral of the spin density's size, which is 0.25 μB per atom, changes by −0.13% when squeezed and by +0.15% when stretched, so d ln m/d ln V is 0.07. The net moment doesn't change.", "The remaining notes are on the crystal's structure and ground state.", "The magnetic order is undecided, since the lowest states are too close to rank with confidence."]}, "run_times": {"this_property": ["r²SCAN relaxation in a fixed cell, 5 runs (5 atoms, 800 k-points, spin-polarised): from 8 s (2 steps) to 18 s (4 steps) on 16 vCPUs, summing to 62 s."]}}